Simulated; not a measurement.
{"title": "PH₂* + H* → PH* + H₂(g), at two neighbouring rebonded atoms at a step's foot (Si–PH₂ and Si–H) on otherwise H-covered Si(001)-2×1 with rebonded SB steps", "sort": "elimination from an adsorbed fragment", "process": "epitaxy on Si from the vapour, or its doping, pretreatment or contamination", "equation": "PH₂* + H* → PH* + H₂(g)", "surface": "H-covered Si(001)-2×1 with rebonded SB steps: a strip of the top layer, three dimers long, that repeats every eight surface spacings. The steps cross its dimer rows, and the lower terrace's first atoms are bonded to their edges. Each dangling bond bears H, except at the reacting site. The site is two neighbouring rebonded atoms at a step's foot (Si and Si), of which the first bears PH₂ and the second H. In the equation, * marks a group on the surface.", "series": [{"series": "elimination from an adsorbed fragment, as the face changes (reaction: PH₂* + H* → PH* + H₂(g); crystal: Si; cover of the other sites: H)", "what_changes": "the face", "here": "(001)-2×1 with rebonded SB steps, at two neighbouring rebonded atoms at a step's foot (Si–PH₂ and Si–H)"}, {"series": "elimination from an adsorbed fragment, as the reaction changes (crystal: Si; face: (001)-2×1 with rebonded SB steps; cover of the other sites: H; site: two neighbouring rebonded atoms at a step's foot)", "what_changes": "the reaction", "here": "PH₂* + H* → PH* + H₂(g), at two neighbouring rebonded atoms at a step's foot (Si–PH₂ and Si–H)"}], "method": {"slab": "The slab has 7 atomic layers, and was built at the bulk's r²SCAN+rVV10 lattice constants. Its lowest two layers are held, as is the underside's ending of H. The top's reconstruction and cover were chosen, and weren't tested against others. For this record DFT relaxed all but the 128 held atoms of the slab's 298 (Si₂₀₄PH₉₃), in a periodic cell of 15.37 by 30.75 Å at 90° (4.73 nm²) that is 27.5 Å high.", "dft": "Plane-wave PAW DFT in our DFT code, with a cutoff of 510 eV (around which the plane waves fade out), the single k-point (0.25, 0.25), Gaussian smearing of 0.02 eV and a dipole correction. Each gas is one molecule in a box, at the same cutoff. Structures were converged on r²SCAN+rVV10's own forces, to 0.03 eV/Å unless a doubt says otherwise, by our optimiser, in which a learned potential only chooses the next point. Each energy is then a single point with a search for lower electronic states, magnetic ones included. The values in HSE06-D3(BJ), rev-vdW-DF2 and RPBE are such single points on r²SCAN+rVV10's structures, and not those methods' own minima or saddles. RPBE has no dispersion term, so can put a state that dispersion binds, as it does a large adsorbed molecule, far too high.", "search": "Paths were searched with the potential PET-MAD (PET-MAD-S 1.6, learned from r²SCAN without spin), with D3(BJ) added. From 4 choices of reacting atoms it relaxed 96 poses with the bonds half made, tried to climb from 5 of them to saddles, and drove the bonds from 10 other starts, and found 12 paths, repeats included. The choices were of these sorts: the group's H leaves with the other site's H; the group's H leaves with the other site's H, and its P atom bonds to that site. 3 of the lowest paths were then tried in DFT. The record gives one that runs downhill from the gas if there is one, and otherwise the lowest, preferring those without side reactions. Each saddle has a negative curvature in DFT, and was followed down on both sides. A lower path, or another reaction altogether, may exist.", "zero_point_terms": "They are harmonic, from the vibrations of 9 atoms at and around the reacting bonds, with all the others held. Each is for r²SCAN+rVV10's own states, and needn't suit a method whose value is between others."}, "known_errors": ["This sort of step hasn't been checked against measurements. Where 17 of our saddles' energies from the gas were set against experiments, mostly for small molecules on silicon and metals, r²SCAN+rVV10 was off by 0.38 eV on average (70% of their mean size), and too low in 16. On the same structures the error was 0.30 eV (55%) in rev-vdW-DF2, 0.28 eV (51%) in RPBE.", "In 94 random steps of this kind, a second search with two to four times the tries found a path more than 0.1 eV lower, or one with no barrier, in 6, where barriers averaged 1.0 eV. Six slower ones hadn't ended, and neither search can find a mechanism that wasn't among its routes.", "On our structures, mostly of non-metals, VASP's single points repeated 133 of r²SCAN+rVV10's barriers to 0.008 eV on average (1% of their mean size), and 159 reaction energies to 0.012 eV (1%). A finer k-mesh moved such values by under 0.01 eV on average (under 1%), and by 0.17 eV at most.", "Energies are electronic ones, extrapolated to no smearing, with no zero-point, thermal or entropy terms and no spin–orbit coupling. They hold for this slab and coverage, and the slab's size wasn't varied for this case."], "doubts": ["Some of these results are doubtful; see the notes after them."], "reacting_bonds": {"site_and_mechanism": "the group's H leaves with the other site's H", "bonds_to_form": ["H298–H295"], "bonds_to_break": ["P296–H298", "Si24–H295"]}, "outcome": "One saddle was found on the path.", "values": [{"quantity": "barrier", "definition": "The energy of the saddle less that of the surface before the step.", "eV": {"r²SCAN+rVV10": 2.39, "HSE06-D3(BJ)": 2.43, "rev-vdW-DF2": 2.31, "RPBE": 2.28}, "agreement": "The slab's 3 methods with dispersion span 0.12 eV, or 5% of r²SCAN+rVV10's value.", "zero_point_term_to_add_eV": {"r²SCAN+rVV10": -0.15}}, {"quantity": "reverse barrier", "definition": "The energy of the saddle less that of the path's end.", "eV": {"r²SCAN+rVV10": 0.05, "HSE06-D3(BJ)": 0.05, "rev-vdW-DF2": 0.03, "RPBE": 0.1}, "agreement": "The slab's 3 methods with dispersion span 0.02 eV.", "zero_point_term_to_add_eV": {"r²SCAN+rVV10": 0.04}}, {"quantity": "reaction energy", "definition": "The energy of the products apart less that of the surface before the step. It's negative where the step releases energy. The surface after was relaxed from this path's end, and may not be in its lowest form.", "eV": {"r²SCAN+rVV10": 2.36, "HSE06-D3(BJ)": 2.44, "rev-vdW-DF2": 2.32, "RPBE": 2.16}, "agreement": "The slab's 3 methods with dispersion agree on the sign, and span 0.12 eV, or 5% of r²SCAN+rVV10's value. RPBE, without dispersion, has the same sign as r²SCAN+rVV10.", "zero_point_term_to_add_eV": {"r²SCAN+rVV10": -0.2}}, {"quantity": "reaction energy to the lowest product found", "definition": "The same equation's energy, to the lowest product of a separate search over sites and conformers, which a learned potential proposed and DFT relaxed. No path to that product was calculated. This case's series take this value. Its route or site, before it relaxed: the group's H leaves with the other site's H. In it Si24 is bonded to P296, Si55, Si28 and Si56; P296 is bonded to H298, Si24 and Si23.", "eV": {"r²SCAN+rVV10": 1.46, "HSE06-D3(BJ)": 1.51, "rev-vdW-DF2": 1.29, "RPBE": 1.21}, "agreement": "The slab's 3 methods with dispersion agree on the sign, and span 0.22 eV, or 15% of r²SCAN+rVV10's value. RPBE, without dispersion, has the same sign as r²SCAN+rVV10."}, {"quantity": "reaction energy before anything leaves", "definition": "The energy of the path's end less that of the surface before the step.", "eV": {"r²SCAN+rVV10": 2.34, "HSE06-D3(BJ)": 2.38, "rev-vdW-DF2": 2.28, "RPBE": 2.18}, "agreement": "The slab's 3 methods with dispersion agree on the sign, and span 0.10 eV, or 4% of r²SCAN+rVV10's value. RPBE, without dispersion, has the same sign as r²SCAN+rVV10.", "zero_point_term_to_add_eV": {"r²SCAN+rVV10": -0.19}}, {"quantity": "desorption energy of what leaves", "definition": "The energy of the products apart less that of the path's end. It includes the surface's relaxation afterwards, and no barrier to it was searched for.", "eV": {"r²SCAN+rVV10": 0.02, "HSE06-D3(BJ)": 0.06, "rev-vdW-DF2": 0.04, "RPBE": -0.01}, "agreement": "The slab's 3 methods with dispersion agree on the sign, and span 0.04 eV.", "zero_point_term_to_add_eV": {"r²SCAN+rVV10": -0.02}}], "rate_constants": {"about": "log₁₀ of rates in s⁻¹ over one saddle at one site, by harmonic transition-state theory. Each takes its method's energies, and r²SCAN+rVV10's quantum vibrations of the atoms that the zero-point terms cover, with those under 50 cm⁻¹ raised to that. The spread is that of the methods with dispersion. It isn't the whole error, since tunnelling, other paths, anharmonic motion and the other atoms' entropy are left out. None is given where a barrier is too low for the theory, or from a molecule that the method binds by under 3kT. They haven't been checked against measurements, and aren't rates of growth or etching.", "tables": [{"of": "From the surface before the step over the saddle.", "rates": [{"celsius": 400, "log10_per_second": {"r²SCAN+rVV10": -2.1, "HSE06-D3(BJ)": -2.4, "rev-vdW-DF2": -1.5, "RPBE": -1.3}, "spread_in_decades": 0.9}, {"celsius": 600, "log10_per_second": {"r²SCAN+rVV10": 2.0, "HSE06-D3(BJ)": 1.7, "rev-vdW-DF2": 2.4, "RPBE": 2.6}, "spread_in_decades": 0.7}, {"celsius": 800, "log10_per_second": {"r²SCAN+rVV10": 4.6, "HSE06-D3(BJ)": 4.3, "rev-vdW-DF2": 4.9, "RPBE": 5.1}, "spread_in_decades": 0.6}, {"celsius": 1000, "log10_per_second": {"r²SCAN+rVV10": 6.3, "HSE06-D3(BJ)": 6.1, "rev-vdW-DF2": 6.6, "RPBE": 6.8}, "spread_in_decades": 0.5}]}]}, "notes": ["rev-vdW-DF2's values are less sure, since the program warned of the path's end and the surface after the step (changed spin).", "RPBE's values are less sure, since the program warned of the path's end and the surface after the step (changed spin)."], "states": {"about": "All of these are r²SCAN+rVV10's, unless a key names another method. An atom's number is its place in the cell, and a bonded neighbour is any atom within about 1.3 times the sum of the covalent radii, which at a saddle can be a mere contact. Energies count from the surface before the step, with any arriving gas far away. An imaginary wavenumber is from DFT's curvature along a direction that the optimiser's model gave, so its size is a lower limit. Stiff vibrations are the harmonic ones above 1300 cm⁻¹, of the atoms around the reacting bonds alone. Bader's charges are left out where their basins were doubtful, and on a slab with covalent bonds between like atoms, where their signs can mislead. Löwdin's are on another scale, and are too positive by the electrons that their orbitals miss, as their mean shows. Atoms' moments are Hirshfeld's. A slab's gap and edges are those of the whole thin slab at its k-points, surface states and underside included, so they aren't the material's own. Those points omit Γ, so they can overstate even the slab's gap, and serve only to compare states. Where a molecule has no bound empty level, its LUMO is a state of its box. The dipole is the whole cell's, and is positive where its positive end is on top.", "in_order": [{"state": "the surface before the step", "is": "a minimum", "energy_eV": 0.0, "lengths_Å": {"H298–H295": 4.91, "P296–H298": 1.42, "Si24–H295": 1.49}, "stiff_vibrations_per_cm": [2152, 2371, 2379], "bonded_neighbours_Å": {"Si24": "H295 1.49, Si55 2.39, Si56 2.40, Si28 2.51", "H295": "Si24 1.49", "P296": "H298 1.42, H297 1.42, Si23 2.27", "H298": "P296 1.42"}, "loewdin_charges_e": {"Si24": 0.16, "H295": -0.05, "P296": -0.01, "H298": 0.04, "mean of all atoms": 0.04}, "gap_eV": {"r²SCAN+rVV10": 1.42, "HSE06-D3(BJ)": 1.85}, "band_edges_from_the_vacuum_eV": {"r²SCAN+rVV10": {"highest_filled": -5.28, "lowest_empty": -3.87}, "HSE06-D3(BJ)": {"highest_filled": -5.52, "lowest_empty": -3.67}}, "dipole_e_Å": 0.48}, {"state": "the path's start", "is": "a minimum", "energy_eV": 0.01, "lengths_Å": {"H298–H295": 2.78, "P296–H298": 1.42, "Si24–H295": 1.49}}, {"state": "the saddle", "is": "a saddle", "energy_eV": 2.39, "lengths_Å": {"H298–H295": 0.76, "P296–H298": 2.63, "Si24–H295": 2.69}, "angles_deg": {"P296–H298–H295": 139, "Si24–H295–H298": 137}, "imaginary_wavenumber_per_cm": 162, "stiff_vibrations_per_cm": [2335, 4100], "bonded_neighbours_Å": {"Si24": "Si55 2.37, Si56 2.38, Si28 2.50", "H295": "H298 0.76", "P296": "H297 1.43, Si23 2.23", "H298": "H295 0.76"}, "loewdin_charges_e": {"Si24": 0.05, "H295": 0.02, "P296": -0.05, "H298": 0.03, "mean of all atoms": 0.04}, "moments_muB": {"cell": 0.0, "P296": -0.69, "Si24": 0.53}, "gap_eV": {"r²SCAN+rVV10": 1.03, "HSE06-D3(BJ)": 1.4}, "dipole_e_Å": 0.35}, {"state": "the path's end", "is": "a minimum", "energy_eV": 2.34, "lengths_Å": {"H298–H295": 0.74, "P296–H298": 3.53, "Si24–H295": 3.68}, "stiff_vibrations_per_cm": [2334, 4401], "bonded_neighbours_Å": {"Si24": "Si55 2.38, Si56 2.39, Si28 2.50", "H295": "H298 0.74", "P296": "H297 1.43, Si23 2.24", "H298": "H295 0.74"}, "loewdin_charges_e": {"Si24": 0.04, "H295": 0.03, "P296": -0.03, "H298": 0.04, "mean of all atoms": 0.04}, "moments_muB": {"cell": 0.0, "P296": 0.75, "Si24": -0.59}, "gap_eV": {"r²SCAN+rVV10": 0.98, "HSE06-D3(BJ)": 1.39}, "dipole_e_Å": 0.36}, {"state": "the surface after the step", "is": "a minimum", "stiff_vibrations_per_cm": [2334], "bonded_neighbours_Å": {"Si24": "Si55 2.38, Si56 2.39, Si28 2.50", "P296": "H297 1.43, Si23 2.24"}, "loewdin_charges_e": {"Si24": 0.04, "P296": -0.03, "mean of all atoms": 0.04}, "moments_muB": {"cell": 0.0, "P296": -0.75, "Si24": 0.59}, "gap_eV": {"r²SCAN+rVV10": 0.99, "HSE06-D3(BJ)": 1.39}, "band_edges_from_the_vacuum_eV": {"r²SCAN+rVV10": {"highest_filled": -5.13, "lowest_empty": -4.13}, "HSE06-D3(BJ)": {"highest_filled": -5.3, "lowest_empty": -3.91}}, "dipole_e_Å": 0.35}, {"state": "the leaving gas", "is": "a molecule of H₂", "lengths_Å": {"H298–H295": 0.74}, "stiff_vibrations_per_cm": [4431], "bonded_neighbours_Å": {"H295": "H298 0.74", "H298": "H295 0.74"}, "loewdin_charges_e": {"H295": 0.04, "H298": 0.04, "mean of all atoms": 0.04}, "homo_lumo_gap_eV": {"r²SCAN+rVV10": 10.91, "HSE06-D3(BJ)": 11.49}}]}, "structures": {"about": "Positions in Å of the reacting groups and the atoms that hold them, with the vacuum along +z. The slab is periodic in its plane, so two bonded atoms may be printed a cell apart. The minima and saddles are r²SCAN+rVV10's.", "the path's start": "Si23 7.71 10.63 13.75; Si24 11.51 10.63 13.73; Si28 11.47 13.13 13.57; Si55 9.61 9.85 12.52; Si56 13.45 9.88 12.56; H295 11.49 10.14 15.15; P296 7.56 9.96 15.91; H297 7.80 8.58 15.62; H298 8.92 10.22 16.21", "the saddle": "Si23 7.70 10.64 13.77; Si24 11.52 10.66 13.67; Si28 11.47 13.15 13.56; Si55 9.61 9.84 12.54; Si56 13.47 9.86 12.55; H295 10.65 9.79 16.06; P296 7.42 9.91 15.87; H297 7.51 8.55 15.46; H298 9.98 9.74 16.42", "the path's end": "Si23 7.72 10.64 13.75; Si24 11.50 10.65 13.70; Si28 11.47 13.15 13.56; Si55 9.61 9.84 12.51; Si56 13.45 9.87 12.57; H295 11.27 8.15 16.38; P296 7.83 9.90 15.86; H297 7.87 8.54 15.43; H298 10.68 8.05 16.83"}, "notes_on_the_results": {"doubts": ["On this path the group's P atom doesn't bond to the site that has lost its H. So the path's reaction energy, and any reverse barrier, are those of a form that lies well above the lowest product.", "At the saddle none of the step's own bonds is clearly forming or breaking: each is either well beyond a bond's length or little changed by the unstable mode, in which H298 moves most. So it's either a very loose saddle or that of another motion on the way, such as a group's turning. Values that rest on it are this path's, and a better path may lie lower."]}, "run_times": ["relaxations with the learned potential PET-MAD and D3(BJ) (298 atoms): 67 s on 8 vCPUs (AMD EPYC).", "search for the step's paths with the learned potential PET-MAD and D3(BJ) (298 atoms): 5,334 s on 16 vCPUs (AMD EPYC).", "r²SCAN+rVV10 relaxation in our DFT code, with the learned potential PET-MAD choosing the steps (298 atoms): 248 s on 16 vCPUs (AMD EPYC).", "a run of our DFT code that needed more memory, 5 runs (296 to 298 atoms): 109 to 307 s each on 16 vCPUs (AMD EPYC).", "r²SCAN+rVV10 single point in our DFT code, with a search for lower electronic states, 9 runs (296 to 298 atoms): 303 to 995 s each on 32 vCPUs (AMD EPYC, Intel Xeon).", "r²SCAN+rVV10 search for saddles and their ends in our DFT code, with the learned potential PET-MAD choosing the steps (298 atoms): 8,092 s on 32 vCPUs (Intel Xeon).", "r²SCAN+rVV10 relaxation in our DFT code, with the learned potential PET-MAD choosing the steps, 3 runs (296 atoms): 244 to 437 s each on 32 vCPUs (AMD EPYC, Intel Xeon).", "r²SCAN+rVV10 relaxation of a molecule in our DFT code, with the learned potential PET-MAD choosing the steps (2 atoms): 20 s on 8 vCPUs (AMD EPYC).", "r²SCAN+rVV10 single point of a molecule in our DFT code, with a search for lower electronic states (2 atoms): 32 s on 8 vCPUs (Intel Xeon).", "rev-vdW-DF2 single point of a molecule in our DFT code, with a search for lower electronic states (2 atoms): 13 s on 8 vCPUs (AMD EPYC).", "RPBE single point of a molecule in our DFT code, with a search for lower electronic states (2 atoms): 6 s on 8 vCPUs (AMD EPYC).", "HSE06-D3(BJ) single point of a molecule in our DFT code, with a search for lower electronic states (2 atoms): 10 s on 8 vCPUs (AMD EPYC).", "rev-vdW-DF2 single point in our DFT code, with a search for lower electronic states, 2 runs (296 to 298 atoms): 158 to 416 s each on 32 vCPUs (AMD EPYC, Intel Xeon).", "RPBE single point in our DFT code, with a search for lower electronic states, 2 runs (296 to 298 atoms): 276 to 286 s each on 16 vCPUs (AMD EPYC).", "HSE06-D3(BJ) single point in our DFT code, with a search for lower electronic states (298 atoms): 47 s on one H200.", "rev-vdW-DF2 single points on 3 structures in our DFT code, with a search for lower electronic states (298 atoms): 1,486 s on 32 vCPUs (Intel Xeon).", "RPBE single points on 3 structures in our DFT code, with a search for lower electronic states (298 atoms): 1,116 s on 32 vCPUs (Intel Xeon).", "HSE06-D3(BJ) single points on 3 structures in our DFT code, with a search for lower electronic states (298 atoms): 133 s on one H200.", "r²SCAN+rVV10 force constants by finite differences in our DFT code, 3 runs (296 to 298 atoms): 3,806 to 16,385 s each on 32 vCPUs (AMD EPYC, Intel Xeon).", "r²SCAN+rVV10 force constants by finite differences in our DFT code (2 atoms): 26 s on 8 vCPUs (AMD EPYC).", "r²SCAN+rVV10 force constants by finite differences in our DFT code (298 atoms): 1,905 s on 16 vCPUs (AMD EPYC).", "search for the lowest product with the learned potential PET-MAD and D3(BJ) (298 atoms): 826 s on 16 vCPUs (AMD EPYC).", "HSE06-D3(BJ) single point in our DFT code, with a search for lower electronic states (296 atoms): 3,236 s on 32 vCPUs (Intel Xeon)."]}